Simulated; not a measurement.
{"formula": "PbMg(BO3)2", "space_group": "R-3", "property": "refractive index and optical absorption", "method": {"name": "r²SCAN by independent particles, moved to HSE06's gap, without excitons, local fields, phonons or spin–orbit coupling", "program": "dft", "known_error": "In our tests on 54 crystals with direct gaps over 1.2 eV, it missed the refractive index measured below the gap by 3% on average, while Abbe numbers were about a quarter too high, and absorption near the edge was often only half the measured."}, "notes": ["Local fields, which are strong in a molecule or a molecular ion, would lower the index most along its bonds, and can halve the birefringence. If p, d or f levels of Pb form a band edge, spin–orbit coupling mixes them, which can shrink the spread between polarisations.", "The onsets share the error of HSE06's gap. In our tests on 150 semiconductors to which it gave 1 to 4 eV, HSE06 missed the measured gap by 0.3 eV on average, and was up to about 1 eV too narrow in ionic ones.", "The remaining notes are on the crystal's structure and ground state.", "The gap in r²SCAN is typically 20 to 30% too narrow, by our tests."], "structure": {"cell": {"a": 4.799, "c": 15.261}, "sites": [["Pb", "3a", 0, 0, 0], ["Mg", "3b", 0, 0, 0.5], ["B", "6c", 0, 0, 0.2494], ["O", "18f", 0.0134, 0.2932, 0.249]], "relaxed_in": "r²SCAN", "starting_structure": "a calculated one, made by putting other elements into a structure from the Materials Project or the Crystallography Open Database and relaxing it with the learned potential PET-OMat"}, "values": {"refractive_index_at_long_wavelengths": 1.92, "electronic_permittivity": 3.67, "refractive_index_at_589_nm": 1.97, "refractive_index_at_589_nm_by_polarisation": {"across c": 2.02, "along c": 1.86}, "birefringence_at_long_wavelengths": 0.141, "birefringence_at_589_nm": 0.164, "abbe_number": 23, "onset_of_direct_absorption_at_1_per_μm_eV": 3.85, "onset_above_band_gap_eV": 0.27, "onset_of_direct_absorption_at_10_per_μm_eV": 4.37, "direct_absorption_at_589_nm_per_μm": 0, "efficiency_of_an_ideal_solar_cell_0.5_μm_thick_by_direct_absorption_percent": 0.1}, "ground_state": {"method": "r²SCAN", "program": "dft", "energy_above_hull_meV_per_atom": 0, "magnetic_order": "none"}, "notes_on_the_results": {"notes": ["Every transition is moved up by 1.11 eV, which makes the least direct gap 3.84 eV, as in HSE06. The band gap in HSE06 is 3.58 eV, and without phonons nothing is absorbed between the two.", "The transition across r²SCAN's least direct gap, at Γ, is allowed: its Kane energy 2|p|²/m is 1.27 eV, as a mean over polarisations (1.9 across c and 0.00 along c). That is summed over the 2 transitions within about 0.03 eV of the lowest.", "Some polarisation reaches 1 per μm at 3.84 eV, and at 4.40 eV all of them do, a spread of 0.56 eV. By axis, it is first reached at 3.84 eV across c and 4.40 eV along c.", "Up to 11 eV, the mean ε₂, smoothed by 0.1 eV, has 5 peaks, of which the lowest in energy and the most prominent are 2.9 at 4.7 eV, 3.3 at 5.8 eV, 3.4 at 6.6 eV and 4.5 at 10.4 eV."]}, "run_times": {"this_property": ["HSE06 single point with band energies (10 atoms, 100 k-points, bands at 4 k-points): 14 s on 16 vCPUs (AMD EPYC).", "r²SCAN single point with independent-particle optics (10 atoms, 196 k-points, 59 bands, k·p interpolation between the k-points): 13 s on 4 vCPUs (AMD EPYC).", "r²SCAN single point with independent-particle optics (10 atoms, 196 k-points, 1 k-point for the optics, 15 empty bands): 5 s on 4 vCPUs (AMD EPYC).", "Together these used 4.9 vCPU-minutes."]}}